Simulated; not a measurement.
{"formula": "BaAg2SiS4", "space_group": "I222", "property": "Bader charges", "method": {"name": "r²SCAN, with Bader's analysis of the density", "program": "our DFT code", "known_error": "In our tests on over 100 crystals, our DFT code's and VASP's mean charges of an element differed by 0.01 e in the median, and by about 0.3 e at most, in perchlorates, where our DFT code's match a calculation with all the electrons."}, "notes": ["A Bader charge is not an oxidation state: in a salt it's usually smaller, and in an alloy it also counts how the atoms share the space.", "Our own script averages the atoms' charges, and gives any maximum of the density on a bond between two like atoms of a non-metal or metalloid to those atoms.", "The remaining notes are on the crystal's structure and ground state.", "r²SCAN puts Cu's and Ag's filled d levels too high, so such a compound's gap is typically 0.6 to 1.1 eV too narrow, and can close."], "values": {"mean_charges_e": {"Ag": 0.39, "Ba": 1.54, "Si": 2.69, "S": -1.25}, "mean_basin_volumes_Å3": {"Ag": 21.5, "Ba": 26.3, "Si": 5.7, "S": 27.6}}, "structure": {"cell": {"a": 6.692, "b": 6.915, "c": 8.014}, "sites": [["Ag", "4i", 0, 0, 0.2962], ["Ba", "2b", 0.5, 0, 0], ["Si", "2d", 0, 0.5, 0], ["S", "8k", 0.1831, 0.3179, 0.151]], "relaxed_in": "r²SCAN", "starting_structure": "a calculated one, made by putting other elements into a structure from the Materials Project or the Crystallography Open Database and relaxing it with the learned potential PET-OMat"}, "ground_state": {"method": "r²SCAN", "program": "our DFT code", "energy_above_hull_meV_per_atom": 0, "magnetic_order": "none"}, "run_times": {"this_property": ["Our DFT code, r²SCAN single point with Bader charges (8 atoms, 6×6×6 k-mesh): 20 s on 4 vCPUs (AMD EPYC)."]}}